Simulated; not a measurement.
{"series": "On GaN(0001), with three Cl for every four top Ga atoms, one Ga atom takes one H after another", "what_changes": "their number", "about": "These values are gathered from the members' own records, and the series may have further members that aren't given here. A pair of members is compared in the methods that have both. The methods disagree on it if two put it in opposite orders, each by more than any stated margin, and it's otherwise too close to tell if one is within that margin. Signs are counted likewise. A percentage is null where the mean size is within the margin. Agreement between methods doesn't show that they're right.", "quantities": [{"quantity": "the energy to take up the last ligand from its acid, in eV", "methods_and_checks": ["A model of a step in thermal atomic layer etching. Materials and reagents are varied systematically, so this pair needn't be a known or workable etch. Each value is the energy of its equation's right side less the left, so a large positive one is a very unfavourable step. What isn't in square brackets is a gas. Each gas is the one written molecule, though some would condense or form dimers, as those of Al and Ga do strongly. Plane-wave PAW DFT, with no zero-point terms. Learned potentials proposed the structures, r²SCAN+rVV10 converged them, and any other method is a single point on those. RPBE has no dispersion term, so can put a state that dispersion binds, as it does a large adsorbed molecule, far too high. This sort missed our check against the temperatures at which chlorosilanes and TiCl₄ begin to etch fluoride powders, which tests only an order. Over 17 cases, the energy of an atom's whole removal from one flat face in r²SCAN+rVV10 put 28 of 38 like pairs (74%) in the measured order, where the mark was 75% and chance gives 50%. Those cases rest on seven slabs, and no other ligand or sort of surface was tested. With two or more ligands on the atom, one search alone can miss a far lower form. "], "members": [{"member": "1", "note": "[surface] + H₂ → [Ga with 1 H] + HCl. With 1 H, 3 of the surface's own Cl have gone to new sites, and that state's energy includes this, on which the methods can differ much. Its own record lists a doubt.", "r²SCAN+rVV10": 0.92, "HSE06-D3(BJ)": 0.87, "rev-vdW-DF2": 0.86, "RPBE": 0.37, "ωB97M-V": 0.88}, {"member": "2", "note": "[Ga with 1 H] + H₂ → [Ga with 2 H] + HCl. With 1 H, 3 of the surface's own Cl have gone to new sites, and that state's energy includes this, on which the methods can differ much. With 2 H, the Ga atom has moved 5.0 Å from its site, and is already partly removed, with no bond left to the N of the crystal. By a learned potential, the surface with 2 H on its Ga atom and 2 Cl fewer is metastable by about 3.2 eV. Its own record lists a doubt.", "r²SCAN+rVV10": 4.04, "HSE06-D3(BJ)": 4.12, "rev-vdW-DF2": 3.81, "RPBE": 2.99, "ωB97M-V": 4.21}], "agreement": {"margin": 0.03, "all methods but RPBE": {"on_each_member's_sign": {"agree": 2, "disagree": 0}, "on_each_pair's_order": {"agree": 1, "disagree": 0}}, "all methods": {"on_each_member's_sign": {"agree": 2, "disagree": 0}, "on_each_pair's_order": {"agree": 1, "disagree": 0}}, "HSE06-D3(BJ) against r²SCAN+rVV10": {"on_each_member's_sign": {"agree": 2, "disagree": 0}, "on_each_pair's_order": {"agree": 1, "disagree": 0}, "mean_difference": 0.015, "mean_absolute_difference_as_percent_of_the_mean_size": 2.6, "mean_absolute_difference_in_changes_between_members_as_percent_of_their_mean_size": 4.2}, "rev-vdW-DF2 against r²SCAN+rVV10": {"on_each_member's_sign": {"agree": 2, "disagree": 0}, "on_each_pair's_order": {"agree": 1, "disagree": 0}, "mean_difference": -0.145, "mean_absolute_difference_as_percent_of_the_mean_size": 5.8, "mean_absolute_difference_in_changes_between_members_as_percent_of_their_mean_size": 5.4}, "ωB97M-V against r²SCAN+rVV10": {"on_each_member's_sign": {"agree": 2, "disagree": 0}, "on_each_pair's_order": {"agree": 1, "disagree": 0}, "mean_difference": 0.065, "mean_absolute_difference_as_percent_of_the_mean_size": 4.2, "mean_absolute_difference_in_changes_between_members_as_percent_of_their_mean_size": 6.7}, "RPBE against r²SCAN+rVV10": {"on_each_member's_sign": {"agree": 2, "disagree": 0}, "on_each_pair's_order": {"agree": 1, "disagree": 0}, "mean_difference": -0.8, "mean_absolute_difference_as_percent_of_the_mean_size": 32.3, "mean_absolute_difference_in_changes_between_members_as_percent_of_their_mean_size": 16.0}}}]}